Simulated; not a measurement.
{"formula": "C7H2N4O4", "space_group": "P2_1/c", "property": "band gap", "method": {"name": "HSE06, without phonons or spin–orbit coupling, but for the values that name the coupling", "program": "dft", "known_error": ""}, "notes": ["HSE06's band edges were sought on its k-mesh, at points where the ground state's bands lie at or near their edges, and where its own levels pointed to a narrower gap. So a place that symmetry doesn't fix is usually taken from those bands, and is only rough.", "Coordinates of k are in the reciprocal axes of the conventional cell."], "structure": {"cell": {"a": 9.775, "b": 8.107, "c": 10.498, "beta": 113.23}, "sites": [["C", "4e", 0.1135, 0.139, 0.4274], ["C", "4e", 0.1722, 0.6257, 0.8501], ["C", "4e", 0.1818, 0.0498, 0.3515], ["C", "4e", 0.2344, 0.7187, 0.7784], ["C", "4e", 0.2506, 0.1335, 0.2783], ["C", "4e", 0.3082, 0.6401, 0.7021], ["C", "4e", 0.311, 0.0351, 0.2045], ["H", "4e", 0.1137, 0.6863, 0.9058], ["H", "4e", 0.2568, 0.2668, 0.2762], ["O", "4e", 0.149, 0.5397, 0.3365], ["O", "4e", 0.2888, 0.5271, 0.2192], ["O", "4e", 0.4106, 0.2141, 0.0855], ["O", "4e", 0.4227, 0.567, 0.5746], ["N", "4e", 0.0532, 0.2086, 0.4864], ["N", "4e", 0.2229, 0.6044, 0.2786], ["N", "4e", 0.3756, 0.7003, 0.6253], ["N", "4e", 0.3808, 0.0832, 0.123]], "relaxed_in": "r²SCAN+rVV10", "starting_structure": "a measured one from the Crystallography Open Database"}, "values": {"band_gap_eV": 2.19, "gap_type": "indirect", "valence_top_at": "near k = (0, 0.33, 0)", "conduction_bottom_at": "Γ", "least_direct_gap_eV": 2.23, "least_direct_gap_at": "near k = (0, 0.21, 0)", "band_gap_with_spin_orbit_eV": 2.19}, "ground_state": {"method": "r²SCAN+rVV10", "program": "dft", "energy_above_hull_meV_per_atom": 708, "band_gap_eV": 1.56, "magnetic_order": "none"}, "notes_on_the_results": {"notes": ["At their nearest, the two edges' k-points lie 0.26 Å⁻¹ apart.", "Spin–orbit coupling doesn't change the gap in r²SCAN on this structure, and so is taken not to change HSE06's.", "The remaining notes are on the crystal's structure and ground state.", "Its volume ends 6% smaller than in the measured structure from which it began. The calculation leaves out thermal and zero-point expansion."]}, "run_times": {"this_property": ["HSE06 single point with band energies (68 atoms, 18 k-points, bands at 7 k-points): 40 s on 32 vCPUs (Intel Xeon).", "r²SCAN single point, 2 runs (68 atoms): 12 s (60 k-points) and 13 s (18 k-points) on 16 vCPUs.", "r²SCAN single point with band energies, 3 runs (68 atoms, 18 k-points): from 11 s (bands at 15 k-points) to 33 s (bands at 60 k-points) on 16 vCPUs, summing to 66 s.", "r²SCAN+SOC single point with band energies (68 atoms, 18 k-points, with a search for the band edges over many further k-points): 88 s on 16 vCPUs (Intel Xeon).", "Together these used 69 vCPU-minutes.", "Of these, the runs added for a study of the band edges with spin–orbit coupling (methods run: r²SCAN, r²SCAN+SOC) used 48 vCPU-minutes.", "A calculation may also rest on runs that weren't added for it."]}}